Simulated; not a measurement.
{"formula": "KCuCl3", "space_group": "P2_1/c", "property": "magnetic ordering temperature, exchange couplings and magnons", "method": {"name": "r²SCAN+U+rVV10 (U = 3 eV on Cu) fit to collinear orders' energies, with a classical Monte Carlo", "program": "The DFT code and UppASD 6.0.2", "known_error": "Our tests had too few crystals with such spins to give its error."}, "notes": ["The couplings are from the energies of collinear orders, with the relaxed crystal held. 12 runs were made, in cells of up to 40 atoms. The k-meshes have 10 to 20 points.", "The Curie–Weiss temperature is much rougher than an ordering temperature, and can have the wrong sign where couplings compete.", "With the same couplings, quantum spins S would have mean-field and Curie–Weiss temperatures (S + 1)/S times as large as these classical ones.", "With a U the couplings and magnons may still be too strong. Classical spins order too low, which can hide that in the temperature.", "The remaining notes are on the crystal's structure and ground state.", "In our tests on five chlorides and bromides, the gap in r²SCAN with a U was up to 1.5 eV too narrow.", "r²SCAN+U+rVV10 can choose the wrong magnetic order, or give one to a crystal that really has none."], "caution": "Some of these results are doubtful; see the notes after them.", "values": {"neel_temperature_K": null}, "structure": {"cell": {"a": 3.888, "b": 12.194, "c": 10.542, "beta": 76.35}, "sites": [["K", "4e", 0.4954, 0.1646, -0.0069], ["Cu", "4e", 0.2205, 0.0505, 0.6361], ["Cl", "4e", -0.1537, 0.1957, 0.6766], ["Cl", "4e", 0.099, 0.4988, 0.346], ["Cl", "4e", 0.359, 0.0879, 0.4163]], "relaxed_in": "r²SCAN+U+rVV10 (U = 3 eV on Cu)", "starting_structure": "a calculated one from the Materials Project"}, "ground_state": {"method": "r²SCAN+U+rVV10", "program": "dft", "energy_above_hull_meV_per_atom": 23, "magnetic_order": "antiferromagnetic"}, "notes_on_the_results": {"notes": ["The fit is too poor for any of the figures below to be given as a value. Such a misfit comes from couplings of more than two spins, from orbitals that are filled differently in different orders, or from longer couplings than could be fitted.", "They are fitted to E = −Σ J e·e over pairs of unit vectors, so a positive J favours parallel spins. There are 6 couplings, out to 7.2 Å, which take in those of longer bonds. Of the couplings, 5 are too small to tell from none, and taken as none. The fit has no separate term for 2 bonds within that reach, the shortest at 6.19 Å, so their couplings are either missing or taken in by others. The fit misses the energies by 3.3 meV per spin, where those energies span 8.6 meV per spin. The spins are Cu 1.0 μB, by the orders' net moments.", "The chief couplings in meV, each with the first atom's number of such neighbours and how their spins lie: Cu–Cu −5.07 (1 at 3.87 Å, opposed).", "All of one atom's couplings add up to: Cu +5.07 meV. In such a sum each counts as positive where it favours this order. In the model, parallel spins lie 5.1 meV per spin above this order, with the structure held.", "In the model this order is stable against every small turn, so no spiral, canting or other order lies lower.", "In a classical Monte Carlo (UppASD) it is disordered even at a twenty-fifth of the 20 K of mean field, so no ordering temperature or magnons are given. Its couplings of over a twentieth of the strongest join the spins only into small groups. The Curie–Weiss temperature is −20 K for these classical spins.", "The remaining notes are on the crystal's structure and ground state.", "The crystal's relaxation moved far from the starting structure.", "The crystal lies 23 meV per atom above another structure of this formula, a measured one (COD 1528208) in space group P2_1/c too but with its atoms arranged differently."]}, "run_times": {"this_property": ["r²SCAN+U+rVV10 single point, 12 runs (spin-polarised): from 11 s (20 atoms, 20 k-points) to 23 s (40 atoms, 10 k-points) on 16 vCPUs (AMD EPYC), summing to 3.4 min.", "UppASD, classical Heisenberg Monte Carlo temperature scan with the model's ground state and spin waves (8 spins and 4 couplings per cell, supercells of some thousands of spins): 6 s on 16 vCPUs (Intel Xeon).", "Together these used 56 vCPU-minutes."]}}